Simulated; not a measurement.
{"formula": "Sn2IF3", "space_group": "C222_1", "property": "piezoelectric response", "method": {"name": "r²SCAN, from the Berry phases and stresses of strained cells, the Born charges and the vibrations at Γ, at 0 K", "program": "dft", "known_error": "In our tests of r²SCAN on three crystals like wurtzite, d₃₃ was 2 to 20% from the measured one, and a soft crystal's coefficients, or those whose electrons' and atoms' parts largely cancel, can be much further off."}, "notes": ["The coefficients are the independent ones of one domain, in Voigt's notation, with x along a and y in the plane of a and b. e is for a held strain, and d for a free crystal. Both change sign in the inverted crystal.", "The values leave out spin–orbit coupling.", "The remaining notes are on the crystal's structure and ground state.", "The gap of a halide in r²SCAN is typically 25 to 35% too narrow, by our tests.", "With spin–orbit coupling a gap in r²SCAN is usually too narrow, so it needn't be nearer the real one than the gap without."], "structure": {"cell": {"a": 4.418, "b": 14.121, "c": 9.008}, "sites": [["Sn", "8c", 0.0528, 0.141, 0.0382], ["I", "4b", 0, 0.4989, 0.25], ["F", "4b", 0, 0.2068, 0.25], ["F", "8c", -0.0079, 0.2884, 0.9591]], "relaxed_in": "r²SCAN", "starting_structure": "a calculated one from the Materials Project"}, "values": {"largest_longitudinal_e_C_per_m2": 0.03, "largest_longitudinal_d_pC_per_N": 1.3, "largest_shear_d_pC_per_N": 13.1, "size_of_hydrostatic_d_pC_per_N": 0.0, "largest_longitudinal_g_mV_m_per_N": 5.8, "largest_thickness_coupling_k2_percent": 0.0, "largest_shear_thickness_coupling_k2_percent": 0.2, "largest_clamped_film_e31f_C_per_m2": 0.13, "largest_harvesting_figure_GPa": 0.05, "e_C_per_m2": {"e14": -0.13, "e25": -0.02, "e36": 0.07}, "d_pC_per_N": {"d14": -13.1, "d25": -1.4, "d36": 7.8}, "elastic_constants_GPa": {"C11": 20.4, "C12": 6.6, "C13": 8.8, "C22": 18.1, "C23": 12.8, "C33": 31.4, "C44": 9.7, "C55": 13.2, "C66": 9.5}}, "ground_state": {"method": "r²SCAN", "program": "dft", "energy_above_hull_meV_per_atom": 0, "magnetic_order": "none"}, "notes_on_the_results": {"notes": ["The longitudinal e is largest in size along (x, y, z) = (0.58, 0.58, 0.58), at −0.03 C/m². Of that, +0.05 comes from the electrons with the atoms held, and −0.08 from the atoms' shifts, to which the vibration at 219 cm⁻¹ (68% F and 31% Sn, by kinetic energy) gives −0.05.", "A plate's most nearly longitudinal thickness vibration has a coupling k² of under 0.1%, however the plate is cut. A shear thickness vibration's k² is up to 0.2%, with the normal along (x, y, z) = (0.59, 0.81, 0.00). Its motion is along (x, y, z) = (0.00, 0.00, 1.00), with an e of 0.07 C/m² in size and a stiffness at zero field of 10.9 GPa. The static permittivity along that normal is 26.3.", "In a film that its substrate holds in the plane, the transverse coefficient e₃₁,f, which is the charge on its faces for a stretch in the plane, is up to 0.13 C/m² in size, with the film's normal along a. With that normal, e₃₁,f is −0.13 C/m² for a stretch along (x, y, z) = (0.00, 0.71, 0.71), against +0.13 for one across that. Of the −0.13, +0.04 comes from the electrons with the atoms held, and −0.17 from the atoms' shifts, to which the vibration at 219 cm⁻¹ (68% F and 31% Sn, by kinetic energy) gives −0.14. The harvesting figure e₃₁,f²/ε is under 0.1 GPa.", "In size, the largest longitudinal d is 1.3 pC/N, along (x, y, z) = (0.58, 0.58, 0.58). The largest voltage coefficient g of a plate with electrodes on its faces, which is d over the free crystal's permittivity, both along its normal, is 5.8 mV m/N, along (x, y, z) = (0.46, 0.64, 0.61). The largest shear coefficient of any cut is 13.1 pC/N in size, with the field along a, and the shear in the plane normal to the field. The crystal isn't polar, so an equal pressure on all sides gives no polarisation."]}, "run_times": {"this_property": ["r²SCAN DFPT Γ-point phonons, permittivity and Born charges with their ground state (12 atoms, 45 k-points, further k-points of its own for the field's response): 42 s on 16 vCPUs (AMD EPYC).", "r²SCAN DFPT Γ-point phonons with their ground state (12 atoms, 144 k-points): 59 s on 16 vCPUs (AMD EPYC).", "r²SCAN single point with Berry-phase polarisation, 7 runs (12 atoms, 108 k-points): 22 to 30 s each on 4 vCPUs (AMD EPYC), summing to 3.1 min.", "Together these used 39 vCPU-minutes."]}}